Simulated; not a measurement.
{"formula": "Y2Pd6B", "space_group": "R-3m", "property": "Bader charges", "method": {"name": "r²SCAN, with Bader's analysis of the density", "program": "our DFT code", "known_error": "In our tests on over 100 crystals, our DFT code's and VASP's mean charges of an element differed by 0.01 e in the median, and by about 0.3 e at most, in perchlorates, where our DFT code's match a calculation with all the electrons."}, "notes": ["A Bader charge is not an oxidation state: in a salt it's usually smaller, and in an alloy it also counts how the atoms share the space.", "Our own script averages the atoms' charges, and gives any maximum of the density on a bond between two like atoms of a non-metal or metalloid to those atoms.", "Electrons between the atoms, as in an electride, count as an atom's unless the density has a maximum there."], "structure": {"cell": {"a": 5.794, "c": 15.027}, "sites": [["Y", "6c", 0, 0, 0.2534], ["Pd", "18h", 0.1646, 0.8354, 0.5791], ["B", "3a", 0, 0, 0]], "relaxed_in": "r²SCAN", "starting_structure": "a calculated one from the Alexandria database"}, "values": {"mean_charges_e": {"Y": 1.79, "Pd": -0.62, "B": 0.14}, "mean_basin_volumes_Å3": {"Y": 13.6, "Pd": 18.6, "B": 6.8}}, "ground_state": {"method": "r²SCAN", "program": "our DFT code", "energy_above_hull_meV_per_atom": 0, "magnetic_order": "none"}, "run_times": {"this_property": ["Our DFT code, r²SCAN single point with Bader charges (9 atoms, 9×9×9 k-mesh): 17 s on 4 vCPUs (AMD EPYC)."]}}